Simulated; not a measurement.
{"material": "amorphous As₁₇Sb₁₃Se₄₄Te₂₆", "nominal_atomic_percent": {"As": 17.0, "Sb": 13.0, "Se": 44.0, "Te": 26.0}, "how_its_cells_were_made": "A learned potential (a NEP) cooled 6 melts of about 100 atoms (starting temperature 1200 K) at 0.7 K/ps, under 0.3 GPa, and another, PET-MAD, annealed them. VASP, in r²SCAN+rVV10 without spin, then relaxed each glass's atoms and volume at 0 K. The melts were cooled under a load, which was chosen to bring six trial glasses near their measured densities. So fast a quench leaves more disorder than a real glass has, and the composition may really crystallise or unmix.", "cell": "Number 5 of 6. One cell's values scatter about the glass's.", "atoms_in_the_cell": {"As": 17, "Sb": 13, "Se": 44, "Te": 26}, "structure": {"method": "A learned potential's quench, last relaxed in r²SCAN+rVV10 by our DFT code.", "cubic_cell_side_angstrom": 14.591, "positions_angstrom": {"As": [[13.39, 14.03, 9.49], [13.6, 2.25, 11.72], [13.22, 6.07, 5.39], [9.71, 5.92, 0.84], [2.88, 9.04, 4.37], [11.5, 14.56, 7.1], [12.9, 12.2, 1.6], [2.73, 7.06, 11.45], [14.18, 1.06, 0.93], [13.19, 11.52, 7.14], [5.29, 3.54, 12.31], [1.64, 6.44, 1.33], [10.93, 13.38, 4.93], [10.1, 7.27, 9.27], [7.78, 9.13, 7.13], [1.45, 3.12, 4.06], [0.91, 11.4, 10.55]], "Sb": [[5.21, 2.1, 9.42], [7.9, 1.35, 6.65], [7.32, 12.07, 12.4], [3.66, 3.02, 0.93], [10.62, 3.47, 8.76], [3.78, 13.69, 11.74], [2.46, 14.13, 4.26], [12.9, 8.49, 1.89], [4.55, 2.67, 5.55], [8.45, 0.96, 2.73], [5.85, 11.01, 3.95], [3.52, 8.66, 8.42], [13.31, 5.11, 13.85]], "Se": [[5.51, 1.71, 13.8], [3.51, 10.32, 2.44], [4.47, 12.37, 5.78], [7.68, 14.05, 4.62], [4.35, 1.0, 3.25], [14.42, 4.49, 11.54], [4.6, 4.24, 7.96], [2.52, 6.84, 6.76], [5.47, 0.51, 7.35], [14.39, 9.53, 6.84], [8.13, 10.92, 5.62], [0.3, 7.22, 3.19], [12.53, 7.3, 9.48], [10.92, 2.21, 6.42], [3.24, 4.71, 4.31], [3.46, 4.61, 13.43], [0.94, 10.66, 12.87], [3.26, 11.66, 10.18], [7.47, 4.73, 12.66], [0.31, 7.2, 14.01], [0.31, 13.67, 11.35], [1.42, 8.46, 9.95], [8.4, 13.62, 0.92], [5.3, 11.48, 13.91], [4.75, 7.0, 10.15], [7.15, 3.41, 5.17], [0.02, 0.47, 3.19], [1.92, 1.58, 6.03], [13.73, 13.51, 14.39], [11.35, 3.1, 12.22], [0.3, 13.17, 7.76], [6.84, 9.9, 10.96], [6.21, 13.82, 10.81], [10.08, 9.2, 7.86], [5.18, 8.67, 4.98], [9.56, 5.63, 7.57], [13.67, 1.87, 9.32], [13.9, 3.76, 5.21], [8.19, 2.73, 9.27], [14.57, 10.46, 1.8], [13.01, 12.11, 4.76], [0.98, 4.14, 1.32], [3.49, 8.71, 13.15], [5.61, 7.73, 13.42]], "Te": [[2.05, 4.84, 8.18], [13.17, 9.57, 12.63], [8.33, 3.59, 0.12], [6.55, 10.94, 8.66], [10.27, 1.35, 13.76], [9.37, 13.36, 8.18], [7.66, 9.4, 1.63], [11.78, 10.99, 10.71], [9.13, 7.67, 3.46], [2.0, 0.85, 14.44], [10.67, 5.3, 4.78], [2.24, 10.88, 6.25], [6.42, 4.88, 2.26], [2.53, 12.89, 1.27], [11.49, 4.49, 2.16], [9.51, 11.65, 2.42], [5.3, 13.33, 1.21], [11.02, 6.78, 13.29], [13.33, 5.38, 7.97], [11.13, 10.71, 0.27], [10.79, 13.16, 12.22], [11.23, 9.45, 4.12], [9.59, 0.43, 10.37], [2.68, 1.14, 10.07], [5.5, 7.34, 1.39], [11.26, 0.75, 3.2]]}}, "density": {"method": "The volume that VASP's r²SCAN+rVV10 gave after the learned potential's quench.", "known_error": "It was about 4% under the measured density in 32 chalcogenide glasses and films.", "g_per_cm3": 5.16}, "thermal_conductivity": {"method": "Calculated by the harmonic theory of Allen and Feldman, in r²SCAN+rVV10 without spin, by our plane-wave PAW DFT code. That relaxed the cell's atoms again at its volume, to 0.003 eV/Å, and found its force constants by perturbation theory, at 300 eV and Γ. They were interpolated to 4×4×4 wavevectors. The long-ranged forces of the Born charges are left out in this cell, where the filled and empty levels at that k-point, which may be a defect's, lie within 0.5 eV, and the levels there are smeared by 0.05 eV. A mode's diffusivity sums its couplings to the others by the heat flux, and we gave that sum's delta function a Gaussian's standard deviation of 0.32 meV, which is four spacings of the lower half of the modes. The modes have Bose–Einstein statistics, and the structure is frozen at every temperature. Anharmonicity, the long free paths of sound waves, any electrons' heat and a film's interfaces are left out.", "known_error": "It usually reads low, and it failed its check on changes. For about 35 chalcogenide glasses and films at room temperature, it gave a median of about 0.75 of the measured value, and 0.6 to 1.15 for eight in ten. Most bulk selenides read about 0.7, as did Ge₂Sb₂Te₅, the best-measured film, while one laboratory's films and two Te-rich glasses mostly read high. It followed the changes among bulk Ge–Ga–Se glasses, but among like tellurides it did worse than assuming none. Other temperatures are unchecked, and many such glasses soften or crystallise below 600 K.", "cautions": ["Some of these results are doubtful; see the notes after them."], "at_300_k_w_per_m_k": 0.156, "along_x_y_and_z_at_300_k_w_per_m_k": [0.158, 0.164, 0.147], "by_temperature_w_per_m_k": {"100 K": 0.145, "150 K": 0.152, "200 K": 0.154, "250 K": 0.155, "300 K": 0.156, "400 K": 0.157, "500 K": 0.157, "600 K": 0.157}, "notes_on_the_results": {"cautions": ["In this cell, some interpolated modes away from Γ are imaginary, and are left out."]}}, "run_times": ["r²SCAN+rVV10 relaxation, perturbation theory and Allen–Feldman sums in our DFT code (100 atoms): 1,417 s on 16 vCPUs (AMD EPYC)."]}